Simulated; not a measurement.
{"formula": "BaLaGaS4", "space_group": "P2_1/m", "property": "Bader charges", "method": {"name": "r²SCAN+rVV10, with Bader's analysis of the density", "program": "our DFT code", "known_error": "In our tests on over 100 crystals, our DFT code's and VASP's mean charges of an element differed by 0.01 e in the median, and by about 0.3 e at most, in perchlorates, where our DFT code's match a calculation with all the electrons."}, "notes": ["A Bader charge is not an oxidation state: in a salt it's usually smaller, and in an alloy it also counts how the atoms share the space.", "Our own script averages the atoms' charges, and gives any maximum of the density on a bond between two like atoms of a non-metal or metalloid to those atoms.", "The remaining notes are on the crystal's structure and ground state.", "The gap in r²SCAN+rVV10 is typically 20 to 30% too narrow, by our tests."], "structure": {"cell": {"a": 6.636, "b": 6.661, "c": 8.529, "beta": 108.08}, "sites": [["Ba", "2e", 0.2369, 0.25, 0.4342], ["La", "2e", 0.2712, 0.25, 0.9452], ["Ga", "2e", 0.723, 0.25, 0.8125], ["S", "2e", 0.9171, 0.25, 0.6379], ["S", "2e", 0.9212, 0.25, 0.0805], ["S", "4f", 0.4923, 0.5087, 0.7655]], "relaxed_in": "r²SCAN+rVV10", "starting_structure": "a calculated one from the Alexandria database"}, "values": {"mean_charges_e": {"Ba": 1.53, "La": 1.95, "Ga": 1.25, "S": -1.18}, "mean_basin_volumes_Å3": {"Ba": 26.8, "La": 21.0, "Ga": 11.5, "S": 30.0}}, "ground_state": {"method": "r²SCAN+rVV10", "program": "our DFT code", "energy_above_hull_meV_per_atom": 4, "magnetic_order": "none"}, "run_times": {"this_property": ["Our DFT code, r²SCAN+rVV10 single point with Bader charges (14 atoms, 120 k-points): 13 s on 16 vCPUs (AMD EPYC)."]}}